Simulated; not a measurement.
{"step": "Al(C2H5)3* → Al(C2H5)2* + C2H5*", "face": "γ-TiAl(110)", "about": "Part of a network of reactions for the thermal atomic layer deposition of TiAl on itself. The slab was cut from the crystal at rev-vdW-DF2's lattice (a = 2.808, c = 4.064 Å), and is 8.4 Å thick, with its lowest 57% of atoms held and Al outermost. Its indices are those of the usual four-atom cell, whose a is √2 times that one. In rev-vdW-DF2 it had the lowest surface energy, by only 1 to 3%, of 8 endings of 5 low-index faces that aren't polar, each in its smallest cell, at chemical potentials midway between those of the film's equilibria with its two neighbouring solids. In rev-vdW-DF2's tests of this slab with Cl, CO and an adatom, a finer k-mesh than the energies' moved an energy of adsorption by up to 0.02 eV (1.3%), a wider cell (where the site was the same) by 0.02 eV (1.4%), and more held layers by 0.09 eV (6.0%), where the percentages are of those energies' mean size. The film is taken to be this form of the crystal, though it may grow in another, or be amorphous. The clean slab has no moment in rev-vdW-DF2, but r²SCAN+rVV10 has a magnetic state that is 5 meV an atom lower, which isn't used.", "method": "Plane-wave PAW DFT in our DFT code. rev-vdW-DF2 made the structures and vibrations, from starts that learned potentials proposed, and r²SCAN+rVV10, optB88-vdW and RPBE are single points on those structures. optB88-vdW is close kin to rev-vdW-DF2, so their agreement shows little, and RPBE has no dispersion, so it binds large fragments too weakly. A star marks what is adsorbed. Each fragment is alone in its cell on a clean face, where a film that grows is crowded and rough. Energies are electronic, with no zero-point energy unless they say so. The slab is Al48Ti36, with its lowest 48 atoms held, in a cell of 1.37 nm² by 27.5 Å, with a dipole correction. Its k-mesh is 2×2 shifted for structures and 3×3 for energies, which are extrapolated from a Gaussian smearing of 0.2 eV. Each energy had a search for lower electronic states. rev-vdW-DF2's also tested for a magnet, and the other methods have spin only where it found one. Wavenumbers are with the slab held still, so by the reduced mass the stretch of a bond to one of its atoms is too low, by up to about half where that atom is much the lighter. Reactants and products are each at their lowest found, and apart, from runs that aren't among those timed here. For a metal complex that any cycle doses, a whole silane, H2, O2, O3 and N2O, that is only among the forms in which it lands from the gas. Free molecules and solids were relaxed in rev-vdW-DF2 too, in cells and meshes of their own, and each method has one cutoff for them and the slab. Atoms count as bonded within 1.22 times the sum of their covalent radii plus 0.1 Å, and hollows of different stacking aren't told apart.", "search": "The learned potential PET-MAD began 18 scans and 40 guesses with the bonds half made, and refined the lowest, which it also tried at 24 other places. Another learned potential climbed from 32 copies of the lowest tops. DFT tried 4 of the lowest paths, and a lower one may exist. Moves between sites and conformers are taken to be faster than the step. One calculator jumped between all these structures, which is the likely cause of any warning on its trajectory's energy.", "known_errors": ["Against 15 barriers of small molecules on Ru, Rh, Ir and NiAl, derived from measurements (three are those of functionals that match molecular beams, one of them RPBE), the mean absolute error was 0.41 eV (46% of the mean size) in rev-vdW-DF2, 0.50 (55%) in r²SCAN+rVV10, 0.35 (39%) in optB88-vdW and 0.16 (18%) in RPBE. On average rev-vdW-DF2 put the 7 from the gas 0.56 eV (77%) too low, the 5 splittings on the surface 0.29 eV (31%) too low and the 3 recombinations 0.28 eV (22%) too high. In rev-vdW-DF2, 29 differences between them of over 0.2 eV (0.87 on average) were 58% off, and 86% had the right sign. So rev-vdW-DF2 missed our pass mark (0.2 eV and 25%, with differences under 50% off and 85% right in sign). RPBE met it. Trends between faces are barely tested. No measured case had a halogen, a precursor or a large ligand, or was on Mo or a silicide.", "In all 26 whole reactions that were checked against tabulated enthalpies (of metal halides, carbonyls and RuO₄), all four methods put the way from the gaseous precursor to the film too far uphill, by a mean 1.6 to 1.9 eV a molecule (47% to 57% of the mean size). Their spread doesn't show this error, and how it's shared among the steps is unknown.", "A random 162 steps were searched again on PET-MAD alone, about three times as hard and from another seed. In rev-vdW-DF2 its top was over 0.1 eV lower (about 14% of a typical barrier) in 24, and that much higher in 11. Only 10 of the lower ones were converged saddles that lead to the products, and those were at most 0.5 eV lower.", "As a test of the program alone, VASP made r²SCAN+rVV10 single points on the same structures for 1099 steps of smaller fragments without spin. Its barriers differed from our DFT code's by a mean 0.004 eV (0.6% of their mean size), and by at most 0.03."], "outcome": "The top is a saddle that was converged on DFT's forces, with a negative curvature along its mode. DFT relaxations from its two sides gave the structures before and after it. Those could stop at 0.05 eV/Å, so either may be a shelf and no true minimum.", "top_above_the_reactants_eV": {"rev-vdW-DF2": 0.02, "r²SCAN+rVV10": 0.03, "optB88-vdW": 0.03, "RPBE": 0.01, "range": "0.02 eV, of values near zero (0.01 eV without RPBE)"}, "top_above_the_free_molecule_eV": {"rev-vdW-DF2": -1.12, "r²SCAN+rVV10": -1.31, "optB88-vdW": -1.11, "RPBE": 0.13, "range": "1.44 eV, 157% of their mean size (0.20 eV without RPBE)", "signs": "differ, but only by RPBE's"}, "rates": {"about": "By transition-state theory, at kT/h over the highest in free energy of the top and the two sides, with no tunnelling, diffusion or count of equivalent paths. Where two fragments meet, a constant is per site, and is to be multiplied by both coverages. The adsorbate's atoms vibrate harmonically on a rigid slab, with imaginary modes and those under 50 cm⁻¹ raised to that, which understates the entropy of what is loosely bound.", "°C": [200, 300, 400], "forward": {"rev-vdW-DF2_zero_point_change_to_the_top_eV": -0.02, "rev-vdW-DF2_prefactor_over_the_top_at_300_°C_per_s": "4.3e+12", "log10_rate_constant_per_s": {"rev-vdW-DF2": [12.5, 12.6, 12.6], "r²SCAN+rVV10": [12.5, 12.5, 12.6], "optB88-vdW": [12.5, 12.5, 12.6], "RPBE": [12.7, 12.7, 12.7], "range": [0.2, 0.2, 0.1], "range_without_RPBE": [0.0, 0.1, 0.0]}}, "from_the_gas": {"about": "Of an ideal gas that is trapped at every collision, and then either leaves or takes this step, on 15 sites a nm².", "collisions_per_site_and_s_at_10_Pa": [7600.0, 6900.0, 6300.0], "log10_chance_per_collision": {"rev-vdW-DF2": [0.0, 0.0, 0.0], "r²SCAN+rVV10": [0.0, 0.0, 0.0], "optB88-vdW": [0.0, 0.0, 0.0], "RPBE": [-8.2, -7.8, -7.5], "range": [8.2, 7.8, 7.5], "range_without_RPBE": [0.0, 0.0, 0.0]}}}, "in_rev-vdW-DF2": {"apart": {"Al(C2H5)3*": "Al to 2 Al and 1 Ti; C to 1 Al (×2)", "C2H5*": "C to 1 Al"}, "along_the_path": {"before": {"eV_against_the_top_on_the_structures_mesh": -0.02, "parting_Al1–C9_Å": 2.18, "bonded": "Al to 2 Al and 1 Ti; C to 1 Al (×2)"}, "top": {"eV_against_the_top_on_the_structures_mesh": 0.0, "parting_Al1–C9_Å": 2.3, "bonded": "Al to 2 Al and 1 Ti; C to 1 Al (×2)"}, "after": {"eV_against_the_top_on_the_structures_mesh": -0.2, "parting_Al1–C9_Å": 3.27, "bonded": "Al to 3 Al and 1 Ti; C to 1 Al (×2)"}}, "at_the_top": {"bonds_to_the_slab_Å": {"Al1–Al(s)": [2.61, 2.62], "Al1–Ti(s)": [2.96], "C2–Al(s)": [2.33], "C9–Al(s)": [2.21]}, "own_bonds_Å": {"Al1–C2": 2.18, "C2–C5": 1.54, "Al1–C9": 2.3, "C9–C12": 1.53, "Al1–C16": 2.0, "C16–C19": 1.53}, "bader_charge_e": -0.94, "bader_charges_e": {"Al1": 1.48, "C2": -0.79, "C5": 0.01, "C9": -0.8, "C12": 0.03, "C16": -0.63, "C19": 0.02}, "work_function_eV": {"clean": 4.29, "with_it": 3.95}, "d_band_centre_of_the_bonded_atoms_when_clean_eV": 1.13, "largest_move_of_a_slab_atom_Å": 0.22, "wavenumbers_cm-1": "85i 42 63 77 85 101 110 119 144 152 165 176 187 219 238 261 279 304 343 380 447 493 561 596 863 887 904 932 938 954 975 987 1001 1146 1161 1179 1188 1213 1220 1353 1357 1361 1368 1386 1394 1413 1432 1434 1440 1442 1452 2839 2877 2879 2886 2891 2905 2921 2934 2941 2948 2959 2962 2976 3004 3015", "structure_Å": "Al1 0.00 0.00 1.72; C2 1.26 1.62 2.44; H3 2.28 1.94 2.12; H4 1.53 0.99 3.31; C5 0.48 2.85 2.94; H6 -0.31 2.56 3.65; H7 -0.03 3.38 2.11; H8 1.13 3.57 3.45; C9 1.47 -1.62 2.40; H10 1.54 -0.86 3.20; H11 2.55 -1.82 2.21; C12 0.82 -2.87 3.00; H13 -0.24 -2.72 3.24; H14 0.85 -3.74 2.31; H15 1.33 -3.19 3.93; C16 -1.33 -0.08 3.21; H17 -1.72 0.95 3.31; H18 -0.72 -0.25 4.11; C19 -2.52 -1.04 3.20; H20 -2.22 -2.09 3.05; H21 -3.24 -0.79 2.39; H22 -3.10 -1.00 4.13; Ti(s) -0.49 -0.02 -1.21; Al(s) 1.53 -1.48 0.20; Al(s) 1.52 1.44 0.14"}}, "notes": ["Al(C2H5)2* has no energy, as it relaxed to Al(C2H5)* + C2H5*.", "In RPBE the reactant lies above the free molecule at this structure, so that method's rates here mean little."], "doubts": ["Some of these results are doubtful; see the notes after them."], "notes_on_the_results": {"doubts": ["On PET-MAD the molecule broke as it landed in 59 of 112 tries, so it probably also has a faster way to split than this one."]}, "run_times": ["a search for a fragment's poses with the learned potential PET-MAD (106 atoms): 2,260 s on 16 vCPUs (AMD EPYC).", "a search for a step's saddles with the learned potential PET-MAD (106 atoms): 2,173 s on 16 vCPUs (AMD EPYC).", "rev-vdW-DF2 search for a saddle and its ends in our DFT code, with the learned potential PET-MAD choosing the steps, 2 runs (106 atoms): 409 to 1,038 s each on 16 vCPUs (AMD EPYC).", "rev-vdW-DF2 relaxation of a slab in our DFT code (84 atoms): 24 s on 16 vCPUs (AMD EPYC).", "rev-vdW-DF2 single point on a slab in our DFT code, with a search for lower electronic states, 3 runs (84 to 106 atoms): 22 to 340 s each on 16 vCPUs (AMD EPYC).", "r²SCAN+rVV10 single point on a slab in our DFT code, with a search for lower electronic states, 2 runs (84 to 106 atoms): 122 to 388 s each on 16 vCPUs (AMD EPYC, Intel Xeon).", "optB88-vdW single point on a slab in our DFT code, with a search for lower electronic states, 2 runs (84 to 106 atoms): 37 to 84 s each on 16 vCPUs (AMD EPYC, Intel Xeon).", "RPBE single point on a slab in our DFT code, with a search for lower electronic states, 2 runs (84 to 106 atoms): 27 to 57 s each on 16 vCPUs (AMD EPYC).", "searches for saddles and their ends with a learned potential, and not DFT (106 atoms): 39 s on one shared H100.", "rev-vdW-DF2 force constants of an adsorbate by finite differences in our DFT code, 4 runs (106 atoms): 783 to 2,167 s each on 16 vCPUs (AMD EPYC, Intel Xeon)."]}